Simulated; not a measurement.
{"formula": "BaNdAgS3", "space_group": "Cmcm", "property": "effective masses", "method": {"name": "r²SCAN+rVV10 without spin–orbit coupling or phonons, as the bare bands' conductivity masses, averaged over each edge's carriers at 300 K", "program": "Our DFT code and BoltzTraP2 26.3.1", "known_error": "We have no test with 4f electrons in the core, and in our tests against HSE06 with spin–orbit coupling, r²SCAN's mean masses were 8% off for the electrons of 12 semiconductors and 13% off for the holes of nine, which were mostly too light."}, "notes": ["A carrier's mass is the harmonic mean over directions.", "The distance to the next band is the least at one k-point, among the states within 0.1 eV of the edge.", "Real 4f levels, which are left out, can lie within the gap, and then take the place of a band edge.", "Coordinates of k are in the reciprocal axes of the conventional cell.", "The remaining notes are on the crystal's structure and ground state.", "Nd is calculated as trivalent, with its 4f electrons held in the core, so their moment and levels are left out. Its PAW file is pslibrary's, regenerated with an added f projector that was set by agreement with VASP.", "r²SCAN+rVV10 puts Cu's and Ag's filled d levels too high, so such a compound's gap is typically 0.6 to 1.1 eV too narrow, and can close."], "caution": "The crystal's structure or ground state is in some doubt; see the notes after the results.", "values": {"electron_mass_mₑ": 0.71, "electron_masses_by_direction_mₑ": {"along a": 0.44, "along b": 0.97, "along c": 1.1}, "electron_density_of_states_mass_mₑ": 0.76, "effective_density_of_conduction_states_at_300_K_per_cm3": 1.6e+19, "conduction_bottom_at": "zone-boundary point k = (0, 1, 0)", "distance_to_the_next_conduction_band_eV": 0.34, "hole_mass_mₑ": 0.9, "hole_masses_by_direction_mₑ": {"along a": 0.61, "along c": 1.1, "along b": 1.2}, "hole_density_of_states_mass_mₑ": 0.99, "effective_density_of_valence_states_at_300_K_per_cm3": 2.5e+19, "valence_top_at": "Γ", "distance_to_the_next_valence_band_eV": 0.0}, "structure": {"cell": {"a": 4.183, "b": 13.701, "c": 10.534}, "sites": [["Ag", "4c", 0, 0.4708, 0.25], ["Ba", "4c", 0, 0.747, 0.25], ["Nd", "4a", 0, 0, 0], ["S", "4c", 0, 0.0792, 0.25], ["S", "8f", 0, 0.3623, 0.0572]], "relaxed_in": "r²SCAN+rVV10", "starting_structure": "a calculated one from the Open Quantum Materials Database"}, "ground_state": {"method": "r²SCAN+rVV10", "program": "our DFT code", "energy_above_hull_meV_per_atom": 0, "magnetic_order_without_4f_moments": "none"}, "notes_on_the_results": {"notes": ["The remaining notes are on the crystal's structure and ground state.", "Learned potentials relaxed some other structures of this formula and put them higher, and DFT didn't calculate them, so one may still be lower."]}, "run_times": {"this_property": ["Our DFT code, r²SCAN+rVV10 single point with band energies, 6 runs (12 atoms, 48 k-points): from 6 s (bands at 42 k-points) to 19 s (bands at 148 k-points) on 16 vCPUs (Intel Xeon), summing to 89 s.", "BoltzTraP2, band interpolation and Boltzmann transport (12 atoms, 6 bands, 475 irreducible k-points): 10 s on 4 vCPUs (AMD EPYC).", "Together these used 24 vCPU-minutes."]}}